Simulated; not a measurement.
{"formula": "BaZnF4", "space_group": "Cmc2_1", "property": "point defect", "of": {"defect": "Ba vacancy"}, "method": {"name": "HSE06 supercell at one k-point, with the atoms held where r²SCAN left them after a search in PBEsol, and corrected for its size", "program": "VASP 6.6.1, with our DFT code for the band gap and the permittivities, and pydefect 0.10.1 for the correction", "known_error": "This sort of defect wasn't checked systematically, but donors' levels deeper than 0.1 eV were 0.3 eV from measured ones on average, and anion vacancies' 0.5 eV; it binds localised holes less deeply than our study in r²SCAN, by up to 2 eV in the widest gaps."}, "notes": ["Charges from +2 to −2 were calculated, in a supercell of 48 atoms whose images lie 9.5 Å apart. There, at one mean-value k-point, away from Γ, VASP relaxed 32 defect structures with PBEsol, and then, with r²SCAN, the best at each charge that the defect held. A relaxation stops, often at its first step in the second functional, once it is predicted to gain under 4 meV more in the first or 8 meV in the second, and that gain is counted. One that runs out of steps may have up to 50 meV left. The size correction (after Kumagai and Oba) uses a static permittivity of 9.7 to 16.3 by axis.", "The remaining notes are on the crystal's structure and ground state.", "The gap of a halide in r²SCAN is typically 25 to 35% too narrow, by our tests."], "caution": "Some of these results are doubtful; see the notes after them.", "values": {"host_band_gap_eV": 7.14, "stable_charges": [0, -1, -2], "further_charges_may_be_stable": true, "transition_levels": [{"charges": "0/-1", "above_valence_band_eV": null, "below_conduction_band_eV": null}, {"charges": "-1/-2", "above_valence_band_eV": 0.72, "below_conduction_band_eV": 6.41}]}, "structure": {"cell": {"a": 4.212, "b": 14.497, "c": 5.823}, "sites": [["Ba", "4a", 0, 0.1463, 0], ["Zn", "4a", 0, 0.4122, 0.0375], ["F", "4a", 0, 0.0777, 0.5483], ["F", "4a", 0, 0.3012, 0.2394], ["F", "4a", 0, 0.3312, 0.767], ["F", "4a", 0, 0.4718, 0.3615]], "relaxed_in": "r²SCAN", "starting_structure": "a measured one from the Crystallography Open Database"}, "ground_state": {"method": "r²SCAN", "program": "our DFT code", "energy_above_hull_meV_per_atom": 2, "magnetic_order": "none"}, "notes_on_the_results": {"notes": ["VASP then ran HSE06 on two of the defect's structures and on the perfect cell, with the atoms held. Those are the states that were stable in r²SCAN or might become so, and the hybrid hasn't tested any other charge. The valence-band top is the perfect cell's highest level, moved by r²SCAN's step from its k-point to the true top, and the gap of 7.1 eV is HSE06's by our DFT code.", "As the Fermi level rises through the gap, the defect's charge goes from 0 to −1, then −2. (0/−1) isn't settled: at a charge of 0, a further hole may well be held like the one before it, but this method can't show by how much. (−1/−2) lies 0.72 eV above the valence-band top and 6.41 eV below the conduction-band bottom. It isn't known whether the defect can turn positive.", "Counting from the valence-band top, the study from r²SCAN's energies, in the same gap, has (0/−1) not settled; (−1/−2) at 2.23 eV. That study's energy at a charge of −1 isn't plain r²SCAN's, whose self-interaction tends to spread a carrier. The trapped hole's energy is taken from its orbital, as calculated in the same structure without that carrier.", "At a charge of −2, its 9 nearest F (at first 2.64 to 3.00 Å away) move by up to 0.3 Å outwards. At a charge of −1, with one unpaired electron and 91% of the atoms' spin on one Zn and four F, its 9 nearest F (at first 2.64 to 3.00 Å away) move by up to 0.3 Å outwards.", "With self-interaction taken out, the study in r²SCAN traps a hole 2.23 eV from the valence-band top, at a charge of −1. Methods can differ by half an eV or more on such a carrier, even on one structure.", "At a charge of +2 and 0 at least one starting structure didn't settle, or rearranged the whole cell, and is left out. At a charge of 0 or above, the vacancy's holes can bond the anions around it in many ways. So further starting structures brought those anions together, or moved one towards the empty site. The most promising new structures, if any, were also relaxed in r²SCAN, and count where it finds them clearly lower. A still lower one isn't ruled out.", "The study in r²SCAN has these doubts, which the hybrid hasn't tested. With the Fermi level at the conduction-band bottom, Zn on Ba's site and a distant vacancy of Zn together cost 1.9 eV less, so there this vacancy may turn into such a pair.", "HSE06 often makes so wide a gap too narrow, by a few tenths of an eV or, in the widest, by over 2 eV, so levels may lie further from one edge or both than is given, and one just inside the true gap may be missed."]}, "run_times": {"this_property": ["Our DFT code, r²SCAN single point (12 atoms, 48 k-points): 11 s on 4 vCPUs (AMD EPYC).", "Our DFT code, HSE06 single point with band energies (12 atoms, 36 k-points, bands at 3 k-points): 51 s on 16 vCPUs (AMD EPYC).", "Our DFT code, r²SCAN single point with band energies (12 atoms, 135 k-points, bands at 4 k-points): 13 s on 4 vCPUs (AMD EPYC).", "Our DFT code, r²SCAN DFPT Γ-point phonons, permittivity and Born charges with their ground state (12 atoms, 48 k-points, further k-points of its own for the field's response): 24 s on 16 vCPUs (AMD EPYC).", "pydefect, finite-size charge corrections, 29 runs: 2 to 3 s each on 4 vCPUs, summing to 67 s.", "Its runs, timed or not, include those on the perfect crystal, and the semilocal search for the defect's structures."]}}